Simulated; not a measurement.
{"formula": "RhIr2", "space_group": "Immm", "property": "orbital make-up of the electronic states", "method": {"name": "r²SCAN, with Löwdin's projections of the states", "program": "our DFT code", "known_error": "In our tests on 61 crystals, our DFT code and VASP agreed within 0.05 eV on a centre and 1 point on a share nine times in ten, but another choice of orbitals often changes a share by 10 to 60% of itself, and typically moves a centre by 0.1 eV, or by 0.3 for an early metal's d and 0.7 for a metal's p."}, "notes": ["Our DFT code projects the states on free atoms' orbitals, made orthogonal by Löwdin's method, and our own script averages over energy, so counts and shares are approximate.", "A shell's centre is the mean energy of the middle 80% of its filled states, over all its element's atoms, and its marks are the means around their 10% and 90% points. Its count includes its share of the bonds, so a formally empty shell has one too.", "Energies are from the Fermi level, and states are counted down to −12 eV. A shell may have gaps between its marks, so its centre is a mean and needn't be a level. Weight in a distant band can pull a mark far out, and the centre too.", "Densities of states are of both spins, and are converged to about 5%, except beside narrow peaks and in dips. Those at the Fermi level are averaged over about 0.1 eV, so beside a steep edge they take in its tail.", "The rest of the states lies in shells that aren't named, such as most elements' outer s, or in no orbital, as between the atoms. Most metals' empty p shells aren't projected on, so their neighbours' counts and shares take in part of that weight.", "These states are calculated without spin–orbit coupling, which would split Ir 5d."], "structure": {"cell": {"a": 2.708, "b": 3.83, "c": 8.112}, "sites": [["Rh", "2a", 0, 0, 0], ["Ir", "4i", 0, 0, 0.3319]], "relaxed_in": "r²SCAN", "starting_structure": "a calculated one from the Alexandria database"}, "values": {"filled_shells": {"Rh 4d": {"electrons_per_atom": 8.2, "centre_eV": -3.38, "lower_mark_eV": -6.4, "upper_mark_eV": -0.8}, "Ir 5d": {"electrons_per_atom": 7.8, "centre_eV": -3.92, "lower_mark_eV": -6.7, "upper_mark_eV": -1.0}}, "states_at_the_fermi_level_per_eV_per_atom": 0.92, "mean_states_per_eV_per_atom_in_ranges_from_the_fermi_level": {"−1.5 to 0 eV": 0.96, "−0.3 to 0 eV": 0.83, "0 to 0.3 eV": 1.06, "0 to 1.5 eV": 1.09}, "shares_at_the_fermi_level_percent": {"Ir 5d": 64, "Rh 4d": 31, "the rest": 5}, "states_at_the_fermi_level_per_eV_per_atom_of_its_element": {"Rh 4d": 0.85, "Ir 5d": 0.88}}, "ground_state": {"method": "r²SCAN", "program": "our DFT code", "energy_above_hull_meV_per_atom": 0, "magnetic_order": "none"}, "notes_on_the_results": {"notes": ["Within 1.5 eV of the Fermi level the density of states, per eV and atom and averaged over about 0.1 eV, is highest (1.58) at +0.70 eV. Within 1.5 eV of the Fermi level it is lowest (0.28) at the upper end of that range."]}, "run_times": {"this_property": ["Our DFT code, r²SCAN single point with density of states (3 atoms, 14×14×14 k-mesh, 25×25×25 k-mesh for the density of states): 13 s on 16 vCPUs (AMD EPYC)."]}}